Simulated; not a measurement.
{"formula": "Ca2Si2O5(OH)2·H2O", "space_group": "Fdd2", "property": "infrared spectrum", "method": {"name": "r²SCAN, from the harmonic vibrations at Γ and the Born charges", "program": "dft", "known_error": "In our tests of r²SCAN on 200 measured infrared and Raman lines of 41 crystals, half of the frequencies were within 1.6% and nine in ten within 7%, soft ones worst, but no intensity was compared with a measurement."}, "notes": ["By symmetry, the optical modes are 23A2, seen in Raman spectra alone; and 22A1 + 24B1 + 24B2, seen in both Raman and infrared spectra.", "Only a few kinds of bond are examined in naming a mode's motion, so it may also stretch others.", "The lines are at their harmonic, transverse frequencies. Stability away from Γ wasn't calculated. Intensities are areas, averaged over directions and for a mole of the formula as it's written. A relative one has the largest as 100, and is null where symmetry forbids the line. Brackets give the direction of the field that is absorbed. Only the main shares of the kinetic energy are given.", "The remaining notes are on the crystal's structure and ground state.", "The gap in r²SCAN is typically 20 to 30% too narrow, by our tests."], "caution": "Some of these results are doubtful; see the notes after them.", "values": {"infrared_active_lines": 70, "strongest_line_cm-1": 2798, "its_intensity_km_per_mol": 2464, "total_intensity_km_per_mol": 16840, "highest_polar_longitudinal_frequency_cm-1": 3276, "lines": [{"frequency_cm-1": 103, "symmetry": "B1 (∥ a)", "relative_intensity": 0, "raman_active": true, "kinetic_energy": "O 49%, Ca 38%"}, {"frequency_cm-1": 108, "symmetry": "B1 (∥ a)", "relative_intensity": 0, "raman_active": true, "kinetic_energy": "O 68%, Si 17%"}, {"frequency_cm-1": 117, "symmetry": "B2 (∥ b)", "relative_intensity": 2, "raman_active": true, "kinetic_energy": "O 80%"}, {"frequency_cm-1": 119, "symmetry": "B2 (∥ b)", "relative_intensity": 0, "raman_active": true, "kinetic_energy": "O 65%, Ca 22%"}, {"frequency_cm-1": 123, "symmetry": "A1 (∥ c)", "relative_intensity": 0, "raman_active": true, "kinetic_energy": "Ca 57%, O 32%"}, {"frequency_cm-1": 134, "symmetry": "B1 (∥ a)", "relative_intensity": 2, "raman_active": true, "kinetic_energy": "O 87%", "motion": "shifts H₂O groups"}, {"frequency_cm-1": 149, "symmetry": "B2 (∥ b)", "relative_intensity": 0, "raman_active": true, "kinetic_energy": "O 69%, Si 18%"}, {"frequency_cm-1": 155, "symmetry": "A2", "relative_intensity": null, "raman_active": true, "kinetic_energy": "O 54%, Ca 38%"}, {"frequency_cm-1": 163, "symmetry": "A1 (∥ c)", "relative_intensity": 3, "raman_active": true, "kinetic_energy": "Ca 65%, O 30%"}, {"frequency_cm-1": 168, "symmetry": "A2", "relative_intensity": null, "raman_active": true, "kinetic_energy": "Ca 45%, O 41%"}, {"frequency_cm-1": 175, "symmetry": "A2", "relative_intensity": null, "raman_active": true, "kinetic_energy": "Ca 54%, O 34%"}, {"frequency_cm-1": 184, "symmetry": "B2 (∥ b)", "relative_intensity": 3, "raman_active": true, "kinetic_energy": "Ca 72%, O 24%"}, {"frequency_cm-1": 185, "symmetry": "B1 (∥ a)", "relative_intensity": 2, "raman_active": true, "kinetic_energy": "Ca 49%, O 39%"}, {"frequency_cm-1": 190, "symmetry": "A1 (∥ c)", "relative_intensity": 0, "raman_active": true, "kinetic_energy": "O 77%, Ca 19%", "motion": "bends H₂Si₂O₇ groups"}, {"frequency_cm-1": 193, "symmetry": "B2 (∥ b)", "relative_intensity": 1, "raman_active": true, "kinetic_energy": "O 51%, Ca 32%, Si 16%"}, {"frequency_cm-1": 201, "symmetry": "A2", "relative_intensity": null, "raman_active": true, "kinetic_energy": "O 83%", "motion": "bends H₂Si₂O₇ groups"}, {"frequency_cm-1": 207, "symmetry": "A2", "relative_intensity": null, "raman_active": true, "kinetic_energy": "O 54%, Ca 40%"}, {"frequency_cm-1": 210, "symmetry": "B1 (∥ a)", "relative_intensity": 0, "raman_active": true, "kinetic_energy": "O 82%", "motion": "shifts H₂O groups"}, {"frequency_cm-1": 214, "symmetry": "B2 (∥ b)", "relative_intensity": 0, "raman_active": true, "kinetic_energy": "O 84%"}, {"frequency_cm-1": 218, "symmetry": "B1 (∥ a)", "relative_intensity": 4, "raman_active": true, "kinetic_energy": "O 68%, Si 15%"}, {"frequency_cm-1": 228, "symmetry": "B1 (∥ a)", "relative_intensity": 0, "raman_active": true, "kinetic_energy": "Ca 77%, O 20%"}, {"frequency_cm-1": 231, "symmetry": "B2 (∥ b)", "relative_intensity": 4, "raman_active": true, "kinetic_energy": "O 79%"}, {"frequency_cm-1": 236, "symmetry": "A2", "relative_intensity": null, "raman_active": true, "kinetic_energy": "Ca 59%, O 41%"}, {"frequency_cm-1": 237, "symmetry": "A1 (∥ c)", "relative_intensity": 12, "raman_active": true, "kinetic_energy": "Ca 62%, O 32%"}, {"frequency_cm-1": 247, "symmetry": "A1 (∥ c)", "relative_intensity": 3, "raman_active": true, "kinetic_energy": "O 95%", "motion": "bends H₂Si₂O₇ groups"}, {"frequency_cm-1": 258, "symmetry": "B2 (∥ b)", "relative_intensity": 0, "raman_active": true, "kinetic_energy": "Ca 49%, O 44%"}, {"frequency_cm-1": 260, "symmetry": "A2", "relative_intensity": null, "raman_active": true, "kinetic_energy": "O 54%, Ca 32%"}, {"frequency_cm-1": 262, "symmetry": "B1 (∥ a)", "relative_intensity": 3, "raman_active": true, "kinetic_energy": "O 62%, Ca 30%"}, {"frequency_cm-1": 274, "symmetry": "B1 (∥ a)", "relative_intensity": 10, "raman_active": true, "kinetic_energy": "O 73%, Ca 15%"}, {"frequency_cm-1": 274, "symmetry": "A1 (∥ c)", "relative_intensity": 0, "raman_active": true, "kinetic_energy": "O 48%, Ca 39%"}, {"frequency_cm-1": 279, "symmetry": "B2 (∥ b)", "relative_intensity": 5, "raman_active": true, "kinetic_energy": "Ca 49%, O 45%"}, {"frequency_cm-1": 288, "symmetry": "A1 (∥ c)", "relative_intensity": 3, "raman_active": true, "kinetic_energy": "O 85%", "motion": "shifts H₂O groups"}, {"frequency_cm-1": 307, "symmetry": "A2", "relative_intensity": null, "raman_active": true, "kinetic_energy": "O 79%"}, {"frequency_cm-1": 316, "symmetry": "A1 (∥ c)", "relative_intensity": 0, "raman_active": true, "kinetic_energy": "O 90%", "motion": "bends H₂Si₂O₇ groups"}, {"frequency_cm-1": 325, "symmetry": "B1 (∥ a)", "relative_intensity": 4, "raman_active": true, "kinetic_energy": "O 84%", "motion": "bends H₂Si₂O₇ groups"}, {"frequency_cm-1": 343, "symmetry": "A2", "relative_intensity": null, "raman_active": true, "kinetic_energy": "O 83%", "motion": "bends H₂Si₂O₇ groups"}, {"frequency_cm-1": 343, "symmetry": "B2 (∥ b)", "relative_intensity": 2, "raman_active": true, "kinetic_energy": "O 78%, Si 17%", "motion": "bends H₂Si₂O₇ groups"}, {"frequency_cm-1": 359, "symmetry": "A1 (∥ c)", "relative_intensity": 2, "raman_active": true, "kinetic_energy": "O 86%", "motion": "bends H₂Si₂O₇ groups"}, {"frequency_cm-1": 376, "symmetry": "A1 (∥ c)", "relative_intensity": 0, "raman_active": true, "kinetic_energy": "O 87%", "motion": "bends H₂Si₂O₇ groups"}, {"frequency_cm-1": 378, "symmetry": "B1 (∥ a)", "relative_intensity": 0, "raman_active": true, "kinetic_energy": "O 98%", "motion": "bends H₂Si₂O₇ groups"}, {"frequency_cm-1": 389, "symmetry": "A2", "relative_intensity": null, "raman_active": true, "kinetic_energy": "O 87%", "motion": "bends H₂Si₂O₇ groups"}, {"frequency_cm-1": 414, "symmetry": "B2 (∥ b)", "relative_intensity": 8, "raman_active": true, "kinetic_energy": "O 96%", "motion": "bends H₂Si₂O₇ groups"}, {"frequency_cm-1": 423, "symmetry": "A2", "relative_intensity": null, "raman_active": true, "kinetic_energy": "O 83%", "motion": "bends H₂Si₂O₇ groups"}, {"frequency_cm-1": 425, "symmetry": "B1 (∥ a)", "relative_intensity": 8, "raman_active": true, "kinetic_energy": "O 70%, Si 25%", "motion": "bends H₂Si₂O₇ groups"}, {"frequency_cm-1": 430, "symmetry": "A1 (∥ c)", "relative_intensity": 5, "raman_active": true, "kinetic_energy": "O 71%, Si 26%", "motion": "bends H₂Si₂O₇ groups"}, {"frequency_cm-1": 462, "symmetry": "B2 (∥ b)", "relative_intensity": 11, "raman_active": true, "kinetic_energy": "O 72%, Si 27%", "motion": "bends H₂Si₂O₇ groups"}, {"frequency_cm-1": 471, "symmetry": "B1 (∥ a)", "relative_intensity": 3, "raman_active": true, "kinetic_energy": "O 69%, Si 24%", "motion": "bends H₂Si₂O₇ groups"}, {"frequency_cm-1": 475, "symmetry": "A1 (∥ c)", "relative_intensity": 6, "raman_active": true, "kinetic_energy": "O 73%, Si 23%", "motion": "bends H₂Si₂O₇ groups"}, {"frequency_cm-1": 480, "symmetry": "A2", "relative_intensity": null, "raman_active": true, "kinetic_energy": "O 83%", "motion": "bends H₂Si₂O₇ groups"}, {"frequency_cm-1": 483, "symmetry": "B2 (∥ b)", "relative_intensity": 2, "raman_active": true, "kinetic_energy": "O 75%", "motion": "bends H₂Si₂O₇ groups"}, {"frequency_cm-1": 492, "symmetry": "A2", "relative_intensity": null, "raman_active": true, "kinetic_energy": "O 77%, Si 17%", "motion": "bends H₂Si₂O₇ groups"}, {"frequency_cm-1": 494, "symmetry": "B1 (∥ a)", "relative_intensity": 8, "raman_active": true, "kinetic_energy": "O 64%, Si 29%", "motion": "bends H₂Si₂O₇ groups"}, {"frequency_cm-1": 495, "symmetry": "B2 (∥ b)", "relative_intensity": 0, "raman_active": true, "kinetic_energy": "O 72%, Si 24%", "motion": "bends H₂Si₂O₇ groups"}, {"frequency_cm-1": 616, "symmetry": "A2", "relative_intensity": null, "raman_active": true, "kinetic_energy": "Si 53%, O 44%", "motion": "stretches Si–O symmetrically"}, {"frequency_cm-1": 619, "symmetry": "A1 (∥ c)", "relative_intensity": 0, "raman_active": true, "kinetic_energy": "Si 59%, O 37%", "motion": "stretches Si–O symmetrically"}, {"frequency_cm-1": 755, "symmetry": "B2 (∥ b)", "relative_intensity": 0, "raman_active": true, "kinetic_energy": "H 86%", "motion": "turns H₂O groups"}, {"frequency_cm-1": 759, "symmetry": "B1 (∥ a)", "relative_intensity": 2, "raman_active": true, "kinetic_energy": "H 89%", "motion": "turns H₂O groups"}, {"frequency_cm-1": 799, "symmetry": "B1 (∥ a)", "relative_intensity": 22, "raman_active": true, "kinetic_energy": "O 67%, Si 24%", "motion": "stretches Si–O"}, {"frequency_cm-1": 803, "symmetry": "B2 (∥ b)", "relative_intensity": 0, "raman_active": true, "kinetic_energy": "O 65%, Si 22%", "motion": "stretches Si–O"}, {"frequency_cm-1": 816, "symmetry": "A1 (∥ c)", "relative_intensity": 5, "raman_active": true, "kinetic_energy": "O 42%, Si 29%, H 28%", "motion": "stretches Si–O"}, {"frequency_cm-1": 819, "symmetry": "A2", "relative_intensity": null, "raman_active": true, "kinetic_energy": "H 38%, O 36%, Si 25%", "motion": "stretches Si–O"}, {"frequency_cm-1": 859, "symmetry": "A1 (∥ c)", "relative_intensity": 0, "raman_active": true, "kinetic_energy": "H 71%, O 19%", "motion": "turns H₂O groups"}, {"frequency_cm-1": 864, "symmetry": "A2", "relative_intensity": null, "raman_active": true, "kinetic_energy": "H 58%, O 27%, Si 15%", "motion": "turns H₂O groups"}, {"frequency_cm-1": 892, "symmetry": "B2 (∥ b)", "relative_intensity": 11, "raman_active": true, "kinetic_energy": "H 91%", "motion": "turns H₂O groups"}, {"frequency_cm-1": 894, "symmetry": "B1 (∥ a)", "relative_intensity": 2, "raman_active": true, "kinetic_energy": "H 82%", "motion": "turns H₂O groups"}, {"frequency_cm-1": 931, "symmetry": "B2 (∥ b)", "relative_intensity": 27, "raman_active": true, "kinetic_energy": "O 64%, Si 34%", "motion": "stretches Si–O symmetrically"}, {"frequency_cm-1": 942, "symmetry": "B1 (∥ a)", "relative_intensity": 13, "raman_active": true, "kinetic_energy": "O 65%, Si 24%", "motion": "stretches Si–O"}, {"frequency_cm-1": 946, "symmetry": "A1 (∥ c)", "relative_intensity": 0, "raman_active": true, "kinetic_energy": "O 63%, Si 32%", "motion": "stretches Si–O"}, {"frequency_cm-1": 979, "symmetry": "A2", "relative_intensity": null, "raman_active": true, "kinetic_energy": "O 54%, Si 34%", "motion": "stretches Si–O symmetrically"}, {"frequency_cm-1": 998, "symmetry": "B1 (∥ a)", "relative_intensity": 0, "raman_active": true, "kinetic_energy": "O 45%, Si 32%, H 23%", "motion": "stretches Si–O antisymmetrically"}, {"frequency_cm-1": 1002, "symmetry": "A1 (∥ c)", "relative_intensity": 29, "raman_active": true, "kinetic_energy": "O 49%, Si 33%, H 17%", "motion": "stretches Si–O"}, {"frequency_cm-1": 1013, "symmetry": "B2 (∥ b)", "relative_intensity": 2, "raman_active": true, "kinetic_energy": "O 48%, Si 35%, H 18%", "motion": "stretches Si–O antisymmetrically"}, {"frequency_cm-1": 1015, "symmetry": "A2", "relative_intensity": null, "raman_active": true, "kinetic_energy": "O 45%, Si 35%, H 20%", "motion": "stretches Si–O antisymmetrically"}, {"frequency_cm-1": 1044, "symmetry": "B1 (∥ a)", "relative_intensity": 0, "raman_active": true, "kinetic_energy": "H 46%, O 40%"}, {"frequency_cm-1": 1045, "symmetry": "B2 (∥ b)", "relative_intensity": 29, "raman_active": true, "kinetic_energy": "O 81%", "motion": "stretches Si–O"}, {"frequency_cm-1": 1055, "symmetry": "B2 (∥ b)", "relative_intensity": 2, "raman_active": true, "kinetic_energy": "H 72%, O 19%", "motion": "bends H₂Si₂O₇ groups"}, {"frequency_cm-1": 1066, "symmetry": "A2", "relative_intensity": null, "raman_active": true, "kinetic_energy": "H 72%, O 20%", "motion": "bends H₂Si₂O₇ groups"}, {"frequency_cm-1": 1066, "symmetry": "A1 (∥ c)", "relative_intensity": 24, "raman_active": true, "kinetic_energy": "H 77%", "motion": "bends H₂Si₂O₇ groups"}, {"frequency_cm-1": 1096, "symmetry": "B1 (∥ a)", "relative_intensity": 14, "raman_active": true, "kinetic_energy": "O 55%, H 30%", "motion": "stretches Si–O"}, {"frequency_cm-1": 1209, "symmetry": "B2 (∥ b)", "relative_intensity": 13, "raman_active": true, "kinetic_energy": "H 93%", "motion": "bends H₂Si₂O₇ groups"}, {"frequency_cm-1": 1226, "symmetry": "A2", "relative_intensity": null, "raman_active": true, "kinetic_energy": "H 89%", "motion": "bends H₂Si₂O₇ groups"}, {"frequency_cm-1": 1226, "symmetry": "A1 (∥ c)", "relative_intensity": 0, "raman_active": true, "kinetic_energy": "H 91%", "motion": "bends H₂Si₂O₇ groups"}, {"frequency_cm-1": 1234, "symmetry": "B1 (∥ a)", "relative_intensity": 2, "raman_active": true, "kinetic_energy": "H 90%", "motion": "bends H₂Si₂O₇ groups"}, {"frequency_cm-1": 1704, "symmetry": "A1 (∥ c)", "relative_intensity": 5, "raman_active": true, "kinetic_energy": "H 95%", "motion": "bends H₂O groups"}, {"frequency_cm-1": 1704, "symmetry": "A2", "relative_intensity": null, "raman_active": true, "kinetic_energy": "H 95%", "motion": "bends H₂O groups"}, {"frequency_cm-1": 2764, "symmetry": "A1 (∥ c)", "relative_intensity": 99, "raman_active": true, "kinetic_energy": "H 93%", "motion": "stretches O–H"}, {"frequency_cm-1": 2775, "symmetry": "B1 (∥ a)", "relative_intensity": 35, "raman_active": true, "kinetic_energy": "H 93%", "motion": "stretches O–H"}, {"frequency_cm-1": 2798, "symmetry": "B2 (∥ b)", "relative_intensity": 100, "raman_active": true, "kinetic_energy": "H 93%", "motion": "stretches O–H"}, {"frequency_cm-1": 2826, "symmetry": "A2", "relative_intensity": null, "raman_active": true, "kinetic_energy": "H 93%", "motion": "stretches O–H"}, {"frequency_cm-1": 3241, "symmetry": "B2 (∥ b)", "relative_intensity": 47, "raman_active": true, "kinetic_energy": "H 92%", "motion": "stretches O–H antisymmetrically"}, {"frequency_cm-1": 3252, "symmetry": "A1 (∥ c)", "relative_intensity": 48, "raman_active": true, "kinetic_energy": "H 96%", "motion": "stretches O–H symmetrically"}, {"frequency_cm-1": 3260, "symmetry": "B1 (∥ a)", "relative_intensity": 31, "raman_active": true, "kinetic_energy": "H 92%", "motion": "stretches O–H antisymmetrically"}, {"frequency_cm-1": 3261, "symmetry": "A2", "relative_intensity": null, "raman_active": true, "kinetic_energy": "H 96%", "motion": "stretches O–H symmetrically"}]}, "structure": {"cell": {"a": 11.066, "b": 19.787, "c": 5.991}, "sites": [["Ca", "16b", 0.0895, 0.1743, 0], ["H", "16b", -0.0021, 0.1826, 0.4824], ["H", "16b", 0.047, 0.0294, 0.075], ["Si", "16b", 0.09, 0.0662, 0.4975], ["O", "8a", 0, 0, 0.4988], ["O", "8a", 0, 0, 0.9733], ["O", "16b", 0.0331, 0.124, 0.653], ["O", "16b", 0.0334, 0.2859, 0.8621], ["O", "16b", 0.1217, 0.0877, 0.2476]], "relaxed_in": "r²SCAN", "starting_structure": "a measured one from the Crystallography Open Database"}, "ground_state": {"method": "r²SCAN", "program": "dft", "energy_above_hull_meV_per_atom": 0, "magnetic_order": "none"}, "notes_on_the_results": {"notes": ["The second strongest line, at 2764 cm⁻¹, is 99% as strong as the strongest, so a small error could make them change places.", "The Born charges, as means over directions and each element's atoms, are 2.38 for Ca, 0.70 for H, 3.02 for Si and −1.70 for O. A line's dipole needn't follow from the mean Born charges, since their principal values run from 0.29 to 1.72 for H and from −3.19 to −1.08 for O.", "A proton lies in a short hydrogen bond, which harmonic vibrations describe poorly."]}, "run_times": {"this_property": ["r²SCAN DFPT Γ-point phonons, permittivity and Born charges with their ground state (32 atoms, 32 k-points, further k-points of its own for the field's response): 67 s on 16 vCPUs (AMD EPYC)."]}}